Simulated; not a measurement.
{"material": "Cr₃Ge on InGaAs₂(001)", "family": "metallic compounds on III–V and II–VI semiconductors", "design": {"semiconductor": "InGaAs2", "face": "(001)", "contact": "Cr3Ge"}, "name": "Cr₃Ge on InGaAs₂(001)", "semiconductor": "InGaAs2", "semiconductor_face": "(001)", "contact": "Cr3Ge", "contact_structure": "A15", "contact_space_group": "Pm-3n", "spin": "none, so any magnetic order is left out", "terminating_element": null, "segregated_element": null, "method": "Periodic cells of alternating semiconductor and contact, each with two interfaces and its own orientation of the contact, which takes the strain. The learned potential PET-MAD chose each cell's endings and arrangement. Our DFT code then relaxed all but the semiconductor's middle in r²SCAN (PAW, 480 eV). A barrier joins r²SCAN's Fermi level to the bulk's HSE06 band edges through the electrostatic potential in that middle, with spin–orbit coupling in the valence edge. It and the interface energy are means of the cell's two interfaces. The interface energy is against the bulk semiconductor and the strained contact, whose strain energy is the learned potential's, at the chemical potentials given, which are in the middle of any range that is left free, and against the pure element for any added atoms. That with no reservoir has each cell at the potentials that favour it least, of those that the two crystals allow with the difference between the two mixed elements held as given. A relaxation has settled once its forces are under 0.12 eV/Å and the next step promises under 0.03 eV, or once they are under 0.35 eV/Å and two steps have gained under 0.03 eV.", "check_against_measurements": {"summary": "This method failed its comparison with measurements on such contacts. Against 47 published barriers of cleanly laid contacts on III–V crystals, nearly all pure metals and two on an antimony-covered face, it was 0.30 eV off (root mean square), and 0.19 eV too low on average. The difference between two contacts on one crystal was 0.22 eV off, which is worse than the 0.17 eV of predicting none, though the difference between two semiconductors under one metal did beat that. These compounds, the ordered alloys and interface energies are unchecked. So these values are this method's, and aren't known to be a real contact's.", "properties": {}}, "notes": ["with one cell, the barrier is that of the arrangement found, and another search could give a different one", "arsenic's chemical potential is against its layers as r²SCAN relaxed them, which lie much further apart than in grey arsenic", "every interface is clean and at 0 K; the search lets the outer 3 to 4 Å of each crystal mix, which for a reactive metal can take up most or all of the contact, as that may be only 11 Å thick", "the search is short and can miss the lowest arrangement, and the barriers have no image lowering or band bending", "the k-mesh is shifted to leave out the zone's centre, so states at a band's very edge aren't sampled; a negative barrier means that the Fermi level lies in the band, and its size is rough", "VASP supplied the band edges' small steps from the k-mesh to the true extrema, and the spin–orbit shift", "the two mixed elements' chemical potentials differ as the energies of formation of InAs and GaAs do, or as nearly as the contact allows", "InGaAs₂ is an ordered crystal, which stands for the alloy with equal parts"], "caution": "Some of these results are doubtful; see the notes after them.", "electron_barrier_eV": -0.04, "hole_barrier_eV": 0.56, "hse06_band_gap_eV": 0.52, "interface_energy_J_per_m2": 1.65, "interface_energy_with_no_reservoir_J_per_m2": 1.79, "values_are": "means over the cells", "cells_without_a_result": 0, "barrier_standard_error_eV": 0.19, "barrier_standard_error_is": "from the difference between a cell's two interfaces", "chemical_potentials_against_the_elements_eV": {"In": -0.36, "Ga": -0.49, "As": -0.36, "Cr": -0.07, "Ge": -0.22}, "cells": [{"contact_face": "(100)", "contact_strains_percent": [2.2, 2.2], "area_angstrom2": 86.3, "formula": "As45Cr72Ga21Ge24In20", "electron_barrier_eV": -0.04, "hole_barrier_eV": 0.56, "interface_energy_J_per_m2": 1.65, "rough_electron_barriers_at_the_semiconductors_upper_and_lower_faces_from_the_field_in_its_middle_eV": [-0.23, 0.15], "k_mesh": [4, 4, 1], "largest_force_eV_per_angstrom": 0.058, "relaxation_settled": true, "thickest_mixed_layer_angstrom": 0.0, "contact_atoms": 96, "contact_atoms_over_3.6_angstrom_from_the_semiconductors": 65, "structure_from_the_learned_potential": {"lattice_angstrom": [[4.154, 8.308, 0.0], [-8.308, 4.154, 0.0], [-1.913, 3.247, 38.936]], "species": ["Cr", "Cr", "Cr", "Cr", "Cr", "Cr", "Cr", "Cr", "Cr", "Cr", "Ge", "Cr", "Cr", "Ge", "Ge", "Ge", "Cr", "Cr", "Cr", "Cr", "As", "As", "As", "As", "As", "In", "In", "In", "In", "In", "As", "As", "As", "As", "As", "Ga", "Ga", "Ga", "Ga", "Ga", "As", "As", "As", "As", "As", "In", "In", "In", "In", "In", "As", "As", "As", "As", "As", "Ga", "Ga", "Ga", "Ga", "Ga", "As", "As", "As", "As", "As", "In", "In", "In", "In", "In", "As", "As", "As", "As", "As", "Ga", "Ga", "Ga", "Ga", "Ga", "As", "As", "As", "As", "As", "In", "In", "In", "In", "In", "As", "As", "As", "As", "As", "Ga", "Ga", "Ga", "Ga", "Ga", "As", "Ga", "As", "As", "As", "As", "Cr", "Ge", "Ge", "Cr", "Ge", "Cr", "Ge", "Cr", "Cr", "Cr", "Cr", "Cr", "Cr", "Cr", "Cr", "Cr", "Ge", "Ge", "Cr", "Cr", "Cr", "Cr", "Cr", "Cr", "Ge", "Cr", "Ge", "Cr", "Cr", "Cr", "Cr", "Cr", "Cr", "Cr", "Cr", "Cr", "Cr", "Cr", "Cr", "Cr", "Ge", "Ge", "Ge", "Ge", "Cr", "Cr", "Cr", "Cr", "Ge", "Ge", "Ge", "Ge", "Cr", "Cr", "Cr", "Cr", "Cr", "Cr", "Cr", "Cr", "Cr", "Cr", "Cr", "Cr", "Cr", "Cr", "Cr", "Cr", "Cr", "Cr", "Cr", "Cr", "Ge", "Ge", "Ge", "Ge"], "cartesian_positions_angstrom": [[-3.009, 7.575, -15.211], [-0.96, 1.41, -15.204], [-5.124, 3.458, -15.166], [1.1, 5.547, -15.159], [-2.924, 4.965, -14.31], [-1.054, 4.041, -14.282], [-3.145, 10.311, -14.24], [-0.864, 9.09, -14.217], [0.979, 8.16, -14.216], [3.315, 7.097, -14.219], [-5.048, 8.728, -14.227], [-5.155, 6.108, -14.119], [1.201, 2.951, -14.073], [-3.028, 2.404, -14.018], [-7.207, 4.569, -13.972], [-0.984, 6.565, -13.932], [-5.151, 3.387, -13.153], [-1.005, 1.457, -13.011], [1.16, 5.484, -13.043], [-3.148, 7.494, -12.935], [-2.075, 9.589, -12.167], [2.163, 7.699, -12.141], [-3.842, 5.164, -12.138], [-0.25, 3.62, -12.082], [-5.578, 7.64, -11.955], [-2.171, 6.742, -10.443], [-2.019, 1.942, -10.459], [2.079, 5.847, -10.214], [-2.077, 11.178, -10.043], [-6.186, 5.74, -10.027], [-0.094, 6.212, -8.777], [-4.072, 2.112, -8.735], [-4.159, 10.357, -8.636], [-0.069, 2.038, -8.64], [-4.058, 6.271, -8.579], [-4.06, 4.163, -7.277], [-4.146, 8.301, -7.226], [-0.058, -0.006, -7.252], [-0.045, 4.144, -7.326], [0.013, 8.303, -7.368], [-6.212, 4.139, -5.953], [2.044, 4.168, -5.936], [2.035, 8.302, -5.914], [-2.045, 4.151, -5.885], [-2.038, 8.317, -5.93], [-2.077, 10.385, -4.323], [-6.231, 6.231, -4.323], [2.077, 6.231, -4.323], [-2.077, 2.077, -4.323], [-2.077, 6.231, -4.323], [-4.154, 2.077, -2.726], [-4.154, 6.231, -2.726], [-4.154, 10.385, -2.726], [0.0, 2.077, -2.726], [0.0, 6.231, -2.726], [-4.154, 4.154, -1.363], [-4.154, 8.308, -1.363], [0.0, 0.0, -1.363], [0.0, 4.154, -1.363], [0.0, 8.308, -1.363], [-6.231, 4.154, 0.0], [2.077, 4.154, 0.0], [2.077, 8.308, 0.0], [-2.077, 4.154, 0.0], [-2.077, 8.308, 0.0], [-2.077, 10.385, 1.597], [-6.231, 6.231, 1.597], [2.077, 6.231, 1.597], [-2.077, 2.077, 1.597], [-2.077, 6.231, 1.597], [-4.154, 2.077, 3.195], [-4.154, 6.231, 3.195], [-4.154, 10.385, 3.195], [0.0, 2.077, 3.195], [0.0, 6.231, 3.195], [-4.154, 4.154, 4.557], [-4.154, 8.308, 4.557], [0.0, 0.0, 4.557], [0.0, 4.154, 4.557], [0.0, 8.308, 4.557], [-6.252, 4.214, 5.98], [2.054, 4.104, 5.969], [2.102, 8.246, 5.926], [-2.063, 4.172, 5.906], [-2.08, 8.297, 5.908], [-1.958, 2.065, 7.407], [-2.204, 10.378, 7.468], [-2.182, 6.232, 7.502], [2.062, 6.176, 7.552], [-6.237, 6.253, 7.695], [-4.107, 2.236, 8.822], [-0.094, 6.469, 9.079], [-4.189, 10.02, 9.167], [-0.09, 1.94, 9.259], [-4.093, 6.364, 9.292], [0.063, 8.638, 10.232], [3.983, 7.999, 10.251], [-4.061, 4.145, 10.263], [-4.023, 8.211, 11.075], [0.357, 5.651, 11.306], [-6.223, 3.783, 11.456], [0.046, 2.957, 11.554], [1.882, 7.88, 11.656], [-5.986, 6.284, 12.068], [-1.612, 9.168, 12.07], [-2.433, 4.085, 12.187], [-0.29, 4.705, 13.463], [2.338, 4.732, 13.507], [-1.827, 6.706, 13.512], [-3.45, 8.688, 13.544], [-3.911, 2.521, 13.669], [-2.28, 10.954, 13.592], [0.185, 0.422, 13.61], [0.752, 6.672, 13.648], [-1.364, 2.451, 13.646], [-4.377, 6.815, 13.72], [-5.486, 4.57, 13.734], [1.858, 8.868, 13.809], [-7.029, 6.704, 14.49], [-0.766, 8.748, 14.529], [-2.914, 4.683, 14.569], [-4.947, 10.858, 14.657], [-0.797, 3.631, 15.732], [-2.847, 9.809, 15.742], [1.265, 5.162, 15.777], [-4.957, 8.255, 15.791], [-0.794, 6.198, 15.801], [-2.874, 7.242, 15.812], [-6.997, 4.123, 15.836], [-4.969, 3.087, 15.867], [-4.949, 5.686, 15.856], [-2.85, 2.039, 15.882], [1.256, 7.736, 15.864], [-0.811, 1.01, 15.862], [-2.861, 4.636, 16.878], [-7.048, 6.723, 16.819], [-0.806, 8.793, 16.857], [-4.929, 10.855, 16.816], [-0.271, 4.652, 18.027], [-4.414, 6.748, 18.049], [1.822, 8.825, 18.057], [-2.343, 10.881, 18.024], [0.745, 6.675, 18.049], [-3.402, 8.773, 18.021], [-1.318, 2.55, 18.034], [-5.482, 4.605, 18.05], [-1.832, 6.719, 18.049], [-5.99, 8.796, 18.034], [-3.914, 2.56, 18.083], [-8.057, 4.629, 18.072], [-2.864, 4.64, 19.184], [-7.031, 6.72, 19.198], [-0.8, 8.785, 19.189], [-4.948, 10.856, 19.213], [-0.801, 3.615, 20.292], [-4.944, 5.665, 20.264], [1.274, 7.742, 20.267], [-2.867, 9.827, 20.261], [-2.891, 7.239, 20.299], [1.264, 5.161, 20.29], [-4.974, 3.088, 20.308], [-0.819, 1.016, 20.303], [-0.781, 6.187, 20.296], [-4.936, 8.26, 20.29], [-2.847, 2.029, 20.306], [-7.007, 4.103, 20.305], [-2.874, 4.642, 21.398], [-7.029, 6.708, 21.346], [-0.795, 8.79, 21.38], [-4.949, 10.857, 21.387], [-0.287, 4.629, 22.575], [-4.445, 6.672, 22.519], [1.807, 8.809, 22.471], [-2.374, 10.816, 22.544], [0.772, 6.721, 22.527], [-3.371, 8.829, 22.526], [-1.3, 2.593, 22.554], [-5.453, 4.665, 22.537], [-1.802, 6.71, 22.555], [-6.02, 8.786, 22.541], [-3.915, 2.564, 22.552], [-8.059, 4.633, 22.549]]}, "structure_relaxed_in_r2scan": {"lattice_angstrom": [[4.154, 8.308, 0.0], [-8.308, 4.154, 0.0], [-1.948, 3.236, 38.916]], "species": ["Cr", "Cr", "Cr", "Cr", "Cr", "Cr", "Cr", "Cr", "Cr", "Cr", "Ge", "Cr", "Cr", "Ge", "Ge", "Ge", "Cr", "Cr", "Cr", "Cr", "As", "As", "As", "As", "As", "In", "In", "In", "In", "In", "As", "As", "As", "As", "As", "Ga", "Ga", "Ga", "Ga", "Ga", "As", "As", "As", "As", "As", "In", "In", "In", "In", "In", "As", "As", "As", "As", "As", "Ga", "Ga", "Ga", "Ga", "Ga", "As", "As", "As", "As", "As", "In", "In", "In", "In", "In", "As", "As", "As", "As", "As", "Ga", "Ga", "Ga", "Ga", "Ga", "As", "As", "As", "As", "As", "In", "In", "In", "In", "In", "As", "As", "As", "As", "As", "Ga", "Ga", "Ga", "Ga", "Ga", "As", "Ga", "As", "As", "As", "As", "Cr", "Ge", "Ge", "Cr", "Ge", "Cr", "Ge", "Cr", "Cr", "Cr", "Cr", "Cr", "Cr", "Cr", "Cr", "Cr", "Ge", "Ge", "Cr", "Cr", "Cr", "Cr", "Cr", "Cr", "Ge", "Cr", "Ge", "Cr", "Cr", "Cr", "Cr", "Cr", "Cr", "Cr", "Cr", "Cr", "Cr", "Cr", "Cr", "Cr", "Ge", "Ge", "Ge", "Ge", "Cr", "Cr", "Cr", "Cr", "Ge", "Ge", "Ge", "Ge", "Cr", "Cr", "Cr", "Cr", "Cr", "Cr", "Cr", "Cr", "Cr", "Cr", "Cr", "Cr", "Cr", "Cr", "Cr", "Cr", "Cr", "Cr", "Cr", "Cr", "Ge", "Ge", "Ge", "Ge"], "cartesian_positions_angstrom": [[-2.98, 7.607, -15.169], [-0.93, 1.427, -15.179], [-5.112, 3.478, -15.171], [1.128, 5.576, -15.179], [-2.894, 4.979, -14.304], [-1.009, 4.052, -14.264], [-3.138, 10.327, -14.219], [-0.82, 9.106, -14.206], [0.997, 8.197, -14.21], [3.354, 7.097, -14.192], [-5.046, 8.731, -14.19], [-5.119, 6.093, -14.107], [1.228, 2.972, -14.07], [-3.008, 2.439, -14.007], [-7.169, 4.588, -13.956], [-0.938, 6.571, -13.934], [-5.147, 3.398, -13.079], [-0.966, 1.471, -12.977], [1.23, 5.511, -12.967], [-3.112, 7.531, -12.942], [-2.046, 9.601, -12.155], [2.17, 7.722, -12.128], [-3.751, 5.154, -12.13], [-0.232, 3.632, -12.06], [-5.563, 7.544, -11.958], [-2.151, 6.752, -10.428], [-2.065, 1.953, -10.458], [2.072, 5.845, -10.214], [-2.08, 11.181, -10.046], [-6.228, 5.717, -10.013], [-0.095, 6.212, -8.75], [-4.087, 2.09, -8.71], [-4.165, 10.354, -8.631], [-0.101, 2.05, -8.622], [-4.069, 6.257, -8.582], [-4.061, 4.15, -7.279], [-4.155, 8.292, -7.232], [-0.073, -0.007, -7.251], [-0.047, 4.148, -7.311], [0.002, 8.296, -7.348], [-6.22, 4.141, -5.955], [2.043, 4.167, -5.929], [2.025, 8.302, -5.903], [-2.049, 4.153, -5.878], [-2.053, 8.313, -5.922], [-2.077, 10.385, -4.323], [-6.231, 6.231, -4.323], [2.077, 6.231, -4.323], [-2.077, 2.077, -4.323], [-2.077, 6.231, -4.323], [-4.154, 2.077, -2.726], [-4.154, 6.231, -2.726], [-4.154, 10.385, -2.726], [0.0, 2.077, -2.726], [0.0, 6.231, -2.726], [-4.154, 4.154, -1.363], [-4.154, 8.308, -1.363], [0.0, 0.0, -1.363], [0.0, 4.154, -1.363], [0.0, 8.308, -1.363], [-6.231, 4.154, 0.0], [2.077, 4.154, 0.0], [2.077, 8.308, 0.0], [-2.077, 4.154, 0.0], [-2.077, 8.308, 0.0], [-2.077, 10.385, 1.597], [-6.231, 6.231, 1.597], [2.077, 6.231, 1.597], [-2.077, 2.077, 1.597], [-2.077, 6.231, 1.597], [-4.154, 2.077, 3.195], [-4.154, 6.231, 3.195], [-4.154, 10.385, 3.195], [0.0, 2.077, 3.195], [0.0, 6.231, 3.195], [-4.154, 4.154, 4.557], [-4.154, 8.308, 4.557], [0.0, 0.0, 4.557], [0.0, 4.154, 4.557], [0.0, 8.308, 4.557], [-6.25, 4.218, 5.963], [2.053, 4.106, 5.966], [2.104, 8.248, 5.912], [-2.064, 4.163, 5.891], [-2.079, 8.292, 5.892], [-1.95, 2.058, 7.412], [-2.212, 10.378, 7.45], [-2.162, 6.222, 7.49], [2.064, 6.188, 7.56], [-6.243, 6.247, 7.704], [-4.114, 2.22, 8.798], [-0.096, 6.445, 9.065], [-4.176, 10.021, 9.166], [-0.092, 1.946, 9.279], [-4.084, 6.35, 9.272], [0.08, 8.616, 10.214], [3.987, 8.0, 10.278], [-4.074, 4.129, 10.259], [-4.068, 8.178, 11.102], [0.518, 5.595, 11.278], [-6.228, 3.81, 11.43], [0.041, 2.988, 11.576], [1.875, 7.809, 11.624], [-5.987, 6.294, 12.086], [-1.579, 9.161, 12.112], [-2.42, 4.146, 12.199], [-0.276, 4.769, 13.44], [2.331, 4.723, 13.598], [-1.832, 6.727, 13.593], [-3.452, 8.693, 13.528], [-3.898, 2.525, 13.65], [-2.279, 10.967, 13.6], [0.204, 0.444, 13.669], [0.738, 6.641, 13.668], [-1.392, 2.407, 13.635], [-4.39, 6.854, 13.761], [-5.49, 4.564, 13.749], [1.886, 8.878, 13.787], [-7.054, 6.723, 14.485], [-0.778, 8.78, 14.532], [-2.934, 4.695, 14.579], [-4.954, 10.878, 14.648], [-0.814, 3.641, 15.714], [-2.868, 9.812, 15.751], [1.238, 5.182, 15.81], [-4.951, 8.265, 15.827], [-0.797, 6.209, 15.836], [-2.895, 7.263, 15.84], [-7.0, 4.12, 15.862], [-4.985, 3.08, 15.854], [-4.976, 5.703, 15.87], [-2.854, 2.048, 15.882], [1.265, 7.757, 15.852], [-0.814, 1.036, 15.893], [-2.867, 4.648, 16.885], [-7.077, 6.742, 16.823], [-0.812, 8.801, 16.875], [-4.927, 10.868, 16.844], [-0.289, 4.645, 18.041], [-4.425, 6.754, 18.06], [1.814, 8.814, 18.065], [-2.363, 10.886, 18.04], [0.753, 6.7, 18.057], [-3.411, 8.799, 18.047], [-1.319, 2.581, 18.044], [-5.482, 4.626, 18.062], [-1.839, 6.726, 18.062], [-6.004, 8.797, 18.042], [-3.921, 2.569, 18.079], [-8.064, 4.65, 18.08], [-2.866, 4.644, 19.174], [-7.041, 6.733, 19.172], [-0.805, 8.798, 19.169], [-4.955, 10.866, 19.196], [-0.803, 3.613, 20.306], [-4.953, 5.678, 20.276], [1.269, 7.76, 20.28], [-2.87, 9.836, 20.279], [-2.887, 7.249, 20.298], [1.263, 5.167, 20.289], [-4.967, 3.088, 20.308], [-0.809, 1.022, 20.299], [-0.791, 6.195, 20.297], [-4.947, 8.276, 20.289], [-2.87, 2.051, 20.301], [-7.026, 4.123, 20.302], [-2.877, 4.651, 21.416], [-7.03, 6.724, 21.385], [-0.792, 8.799, 21.416], [-4.961, 10.878, 21.392], [-0.28, 4.65, 22.584], [-4.453, 6.682, 22.523], [1.802, 8.816, 22.482], [-2.383, 10.83, 22.537], [0.763, 6.724, 22.533], [-3.376, 8.842, 22.531], [-1.301, 2.602, 22.554], [-5.462, 4.676, 22.535], [-1.824, 6.72, 22.552], [-6.004, 8.807, 22.534], [-3.915, 2.58, 22.56], [-8.07, 4.637, 22.55]]}}], "notes_on_the_results": {"notes": ["in cell 1 the two interfaces together are rich in the semiconductor's anions, as the search could choose among a face's endings and add atoms; a real contact with fewer to draw on could have another barrier", "at electron barriers under 0.17 eV the Fermi level is inside r²SCAN's own conduction band, whose electrons may hold the barrier up", "the search could add or remove atoms at the chemical potentials given, as if from a reservoir, and the interface energy includes what that gained; had the two crystals been their only source, with pure elements left over or the alloy's proportions shifted, the same cells would give 1.79 J/m², or less if those elements reacted in turn", "along (001) this ordered alloy is a stack of pure planes, and the search tried only three of each face's four endings, so which parent compound's layer meets the contact, and a surplus of up to a plane, may come from that limit or from only a slight preference", "the calculated gap is 0.2 to 0.4 eV narrower than the measured one"]}, "run_times": ["structure search with the learned potential PET-MAD (182 atoms): 1,144 s on 16 vCPUs (AMD EPYC).", "r²SCAN relaxation in our DFT code (182 atoms): 606 s on 16 vCPUs (AMD EPYC).", "r²SCAN single point in our DFT code (182 atoms): 725 s on 60 vCPUs (AMD EPYC)."]}